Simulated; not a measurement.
{"formula": "Sr3Rh", "space_group": "Cmcm", "property": "one free layer's structure and bands, and the energy to peel it off the crystal", "method": {"name": "r²SCAN+rVV10", "program": "dft", "known_error": "In our tests its exfoliation energies lay within the wide scatter of measurements for three crystals and 35% under the one measurement for a fourth, and of gapless layers only graphene has been compared, whose work function it put 0.3 eV too low."}, "notes": ["The layer's values leave out spin–orbit coupling.", "The layer was relaxed with about 14 Å of vacuum between its images, keeping its symmetry, and wasn't tested for distortions or unstable vibrations. Its cell is converged to about 0.3% by its stress, with any steps made between relaxations in fixed cells.", "The space group and the ground state are the bulk crystal's, as are the sizes of the errors in the later notes, though their warnings about the method hold for the layer too."], "caution": "Some of these results are doubtful; see the notes after them.", "structure": {"free_layer": {"layer_group_in_its_standard_setting": "pmmn", "cell": {"a": 4.251, "b": 10.156, "gamma": 90.0}, "columns": ["element", "x", "y", "height_Å"], "atoms": [["Sr", 0.75, 0.25, -2.145], ["Sr", 0.25, 0.575, -1.329], ["Sr", 0.25, 0.925, -1.329], ["Sr", 0.75, 0.075, 1.329], ["Sr", 0.75, 0.425, 1.329], ["Sr", 0.25, 0.75, 2.145], ["Rh", 0.25, 0.25, -0.113], ["Rh", 0.75, 0.75, 0.113]], "relaxed_in": "r²SCAN+rVV10"}, "bulk_crystal": {"cell": {"a": 4.236, "b": 13.753, "c": 10.06}, "sites": [["Sr", "4c", 0, 0.0897, 0.25], ["Sr", "8f", 0, 0.3485, 0.073], ["Rh", "4c", 0, 0.7432, 0.25]], "relaxed_in": "r²SCAN+rVV10", "starting_structure": "a calculated one from the Open Quantum Materials Database"}}, "values": {"exfoliation_energy_meV_per_Å2": 47.9, "exfoliation_energy_meV_per_atom": 255, "layer_band_gap_eV": 0.0, "layer_states_at_fermi_level_per_eV_per_atom": 0.46, "layer_work_function_eV": 2.73, "layer_magnetic_order": "none", "layer_thickness_between_outermost_nuclei_Å": 4.29, "layer_strain_when_freed_percent": {"least": 0.4, "greatest": 1.0}, "layer_spacing_in_the_crystal_Å": 6.88, "shortest_contact_between_layers_Å": 4.32}, "ground_state": {"method": "r²SCAN+rVV10", "program": "dft", "energy_above_hull_meV_per_atom": 11, "magnetic_order": "none"}, "notes_on_the_results": {"notes": ["Those differ slightly, which adds to the error of any difference between the runs, and can by itself fail a check.", "The shortest contact between the crystal's layers is Sr–Sr, which may be partly a chemical bond, unlike those in the van der Waals crystals of our tests."]}, "run_times": {"this_property": ["r²SCAN+rVV10 single point, 10 runs (8 atoms, 780 k-points): 24 to 66 s each on 16 vCPUs, summing to 5.8 min.", "r²SCAN+rVV10 single point, 2 runs (8 atoms, 78 k-points, cell with vacuum): 63 to 82 s each on 4 vCPUs (AMD EPYC).", "r²SCAN+rVV10 single point, 2 runs (8 atoms, 78 k-points, spin-polarised, cell with vacuum): 89 s to 1.8 min each on 16 vCPUs.", "r²SCAN+rVV10 relaxation in a fixed cell, 4 runs (8 atoms, 78 k-points, cell with vacuum): from 59 s (3 steps) to 92 s (5 steps) on 16 vCPUs (AMD EPYC), summing to 4.6 min.", "r²SCAN+rVV10 single point with band energies (8 atoms, 78 k-points, bands at 84 k-points, cell with vacuum): 32 s on 16 vCPUs (AMD EPYC).", "Together these used 4.0 vCPU-hours."]}}